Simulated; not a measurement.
{"formula": "ZrCoIrIn", "space_group": "F-43m", "property": "magnetic moments under pressure", "method": {"name": "r²SCAN, from cells of slightly less and more volume with the shape and atoms relaxed, at 0 K", "program": "dft", "known_error": "In our tests of r²SCAN on three strongly magnetic metals, the net moment's fall with pressure was within 12% of the measured one in two of them, but three times too small in YFe₂, and in 29 crystals whose d ln m/d ln V was 1 or more, another meta-GGA found no magnetic order in half, and typically differed by a factor of two in the rest."}, "notes": ["The values leave out spin–orbit coupling.", "The remaining notes are on the crystal's structure and ground state.", "r²SCAN can give a metal moments that are too large, or that the real one lacks, and can choose the wrong order."], "values": {"log_moment_slope_with_log_volume": 0.94, "hydrostatic_bulk_modulus_GPa": 173}, "structure": {"cell": {"a": 6.424}, "sites": [["Zr", "4a", 0, 0, 0], ["Co", "4c", 0.25, 0.25, 0.25], ["Ir", "4d", 0.75, 0.75, 0.75], ["In", "4b", 0.5, 0.5, 0.5]], "relaxed_in": "r²SCAN", "starting_structure": "a calculated one from the Open Quantum Materials Database"}, "ground_state": {"method": "r²SCAN", "program": "dft", "energy_above_hull_meV_per_atom": 0, "magnetic_order": "antiferromagnetic"}, "notes_on_the_results": {"notes": ["With 2% less and more volume (steps of 0.02 in ln V), and the shape and atoms relaxed, in the same magnetic order, the pressure changes by +3.62 and −3.30 GPa, which is a bulk modulus of 173 GPa.", "The integral of the spin density's size, which is 0.52 μB per atom, changes by −1.90% when squeezed and by +1.86% when stretched, so d ln m/d ln V is 0.94."]}, "run_times": {"this_property": ["r²SCAN relaxation in a fixed cell, 5 runs (8 atoms, 640 k-points, spin-polarised, 1 step): 16 to 21 s each on 16 vCPUs, summing to 89 s."]}}